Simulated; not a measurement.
{"formula": "YCuSe2", "space_group": "P2/m", "property": "point defect", "of": {"defect": "Y vacancy", "site": ["Y", "1a", 0, 0, 0]}, "method": {"name": "r²SCAN supercell at one k-point, searched from several starting structures in PBEsol, corrected for its size, and set against HSE06's band edges", "program": "VASP 6.6.1, with our DFT code for the band edges and the permittivity, and pydefect 0.10.1 for the correction"}, "notes": ["The remaining notes are on the crystal's structure and ground state.", "r²SCAN puts Cu's and Ag's filled d levels too high, so such a compound's gap is typically 0.6 to 1.1 eV too narrow, and can close."], "caution": "Some of these results are doubtful; see the notes after them.", "structure": {"cell": {"a": 6.448, "b": 4.07, "c": 7.048, "beta": 91.22}, "sites": [["Y", "1a", 0, 0, 0], ["Y", "1f", 0, 0.5, 0.5], ["Cu", "2m", 0.3663, 0, 0.3397], ["Se", "2m", 0.2532, 0, 0.6718], ["Se", "2n", 0.2557, 0.5, 0.1711]], "relaxed_in": "r²SCAN", "starting_structure": "a calculated one from the Alexandria database"}, "values": {"host_band_gap_eV": 1.61, "stable_charges": [0, -1, -2, -3], "transition_levels": [{"charges": "0/-1", "above_valence_band_eV": 0.03, "below_conduction_band_eV": 1.58, "kind": "shallow acceptor"}, {"charges": "-1/-2", "above_valence_band_eV": 0.23, "below_conduction_band_eV": 1.38}, {"charges": "-2/-3", "above_valence_band_eV": 0.41, "below_conduction_band_eV": 1.2}], "formation_energy_with_fermi_level_at_valence_band_top_eV": {"0": 2.73, "-1": 2.75, "-2": 2.98, "-3": 3.4}, "formation_energy_with_fermi_level_in_mid_gap_eV": 0.98, "growth_for_these_energies": {"favours_the_defect": "most", "chemical_potentials_from_elements_at_0_K_eV": {"Y": -4.78}, "in_equilibrium_with": ["the phases into which the crystal would decompose, in its place", "elemental Cu", "solid Cu₃Se₂ from the Materials Project", "solid Y₂Se₃ from the Materials Project"]}, "unpaired_electrons": {"-1": null, "-2": 1, "-3": 0}}, "ground_state": {"method": "r²SCAN", "program": "our DFT code", "energy_above_hull_meV_per_atom": 7, "magnetic_order": "none"}, "notes_on_the_results": {"notes": ["Charges from +1 to −3 were calculated, in a supercell of 48 atoms whose images lie 9.5 Å apart. There, at one mean-value k-point, away from Γ, VASP relaxed 29 defect structures with PBEsol, and then, with r²SCAN, the best at each charge that the defect held. A relaxation stops, often at its first step in the second functional, once it is predicted to gain under 4 meV more in the first or 8 meV in the second, and that gain is counted. One that runs out of steps may have up to 50 meV left. The size correction (after Kumagai and Oba) uses a static permittivity of 11.6 to 17.1 by axis. Of two sites it is on the one that is lowest at a charge of −3, by 1.21 eV in PBEsol. Its other charges were started only there, and on another site its levels may differ.", "Aligned by the mean electrostatic potential, HSE06's valence-band top lies 0.48 eV below r²SCAN's, and its conduction-band bottom 0.07 eV above r²SCAN's, whose gap is 1.05 eV with the supercell's settings. Unless it is said below, a deep level stays put while those edges move, so its depth changes by that edge's shift.", "The level (0/−1) is shallow: no deeper state of its hole was found by a search that began in PBEsol, and a hydrogen-like model with a calculated band mass of 0.5 free-electron masses binds it by roughly 0.03 eV. At a charge of −1 and −2 the hole has a wide orbital made of the band's own states, so that hole's energy is counted from the valence-band top, and moves with it from r²SCAN to HSE06.", "At a charge of −3, its 6 nearest Se (at first 2.87 Å away) move by under 0.05 Å on average, and its 2 nearest Cu (at first 3.33 Å away) move by under 0.05 Å on average. At a charge of −2, with one unpaired electron, its 6 nearest Se (at first 2.87 Å away) move by under 0.05 Å on average, and its 2 nearest Cu (at first 3.33 Å away) move by under 0.05 Å on average. At a charge of −1, its 6 nearest Se (at first 2.87 Å away) move by under 0.05 Å on average, and its 2 nearest Cu (at first 3.33 Å away) move about 0.05 Å inwards.", "These energies put the crystal 7 meV per atom above its competing phases of other formulas, which is within the functional's error, so it is taken as level with them, which narrows the chemical potentials' range or fixes them.", "The following capture's numbers are only for information, and aren't settled, since a carrier has a wide orbital, which so small a cell confines. At a charge of −2 the defect can capture an electron from the conduction-band bottom, which frees 1.20 eV. The atoms then move, by 0.8 amu^½ Å in mass-weighted distance, and give 0.14 eV to phonons, so the emission peaks at 1.06 eV. Of that relaxation, 0.11 eV is the correction for the cell's size, mostly for the ions' polarisation beyond it. The motion and its forces are only those within the cell. They relax too little within the cell for the phonons' energy to be told from noise, but by a classical estimate the band is 0.20 eV wide at half its height at 300 K. As it came, that energy is 24 meV, for a Huang–Rhys factor of 5.8, which is only for information. The two states' parabolas cross 2.0 eV up, which is the classical barrier to capture without light. Any error in HSE06's gap passes into these energies.", "At a charge of −1 or above, the vacancy's holes can bond the anions around it in many ways. So further starting structures brought those anions together, or moved one towards the empty site. The most promising new structures, if any, were also relaxed in r²SCAN, and count where it finds them clearly lower. A still lower one isn't ruled out. The spin isn't settled, since with two unpaired electrons the charge of −1 lies only about 0.07 eV higher than with none.", "These numbers aren't settled, and are only for information. With the Fermi level at the valence-band top, the formation energy came out at 3.80 eV at a charge of +1.", "With the Fermi level less than 0.48 eV below the conduction-band bottom its energy is below zero, so it would form until it had pushed the Fermi level back.", "The size correction reaches 1.7 eV, so the energy at a charge of −3 is less sure. The charge −2 is stable by only 0.09 eV, which is within this method's error, so it may not be stable at all. Each charge's spin was chosen at a k-point that splits degenerate levels, and in PBEsol unless another came close there, so a higher one may be the true one.", "Another form of this crystal is 4 meV per atom lower, so this one may be unstable to a distortion that this supercell can't hold."], "on_the_method": {"known_error": "This sort of defect wasn't checked systematically, but donors' levels deeper than 0.1 eV were 0.4 eV from measured ones on average, and anion vacancies' 0.6 eV; formation energies were 0.5 eV off for Schottky and Frenkel pairs, nearly all in halides, and a like calculation of neutral oxygen vacancies was 0.8 eV off."}}, "run_times": {"this_property": ["Our DFT code, r²SCAN single point (8 atoms, 48 k-points): 9 s on 4 vCPUs (Intel Xeon).", "Our DFT code, HSE06 single point with band energies (8 atoms, 105 k-points, bands at 3 k-points): 3.4 min on 16 vCPUs (Intel Xeon).", "Our DFT code, r²SCAN single point with band energies (8 atoms, 96 k-points, bands at 4 k-points): 24 s on 4 vCPUs (Intel Xeon).", "Our DFT code, r²SCAN DFPT Γ-point phonons, permittivity and Born charges with their ground state (8 atoms, 128 k-points, 432-point k-mesh for the density and further k-points of its own for the field's response): 4.1 min on 16 vCPUs (Intel Xeon).", "pydefect, finite-size charge corrections, 32 runs: 2 to 4 s each on 4 vCPUs, summing to 85 s.", "Its runs, timed or not, include those on the perfect crystal, and any on an element, but not those behind its hull of competing phases."]}}